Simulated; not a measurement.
{"formula": "CoCO3", "space_group": "R-3c", "property": "surface energy and band edges", "of": {"face": "(1 0 -1 0)", "termination": "O, with CoCO at 0.24 Å beneath it as cut"}, "method": {"name": "r²SCAN+U (U = 2.3 eV on Co) on a slab", "program": "dft", "known_error": "Magnets with a gap are untested, and on ten faces of other crystals ionisation energies were on average 0.8 eV too low in r²SCAN and 0.4 eV off in HSE06, and up to 1.7 and 1.1 too low. No slab in those tests had a U."}, "notes": ["The slab was started in the crystal's magnetic order, and no other was tried at the face.", "The band edges are the crystal's own, and leave out the face's states in the gap.", "The moments are sizes, for each element's outermost atoms, however deep those lie. Each is within a sphere whose radius is about 0.4 of its atom's shortest bond, so a change in that bond at the face changes the value by that alone.", "The cut breaks 11.5 Co–O (2.11 Å) and 5.8 C–O (1.29 Å) bonds per nm², for the two new faces together.", "The slab is bare and stoichiometric. A learned potential (PET-OMat) chose its cut and starting positions, from which r²SCAN+U relaxed it, with its middle held. A reconstruction may have been missed.", "The remaining notes are on the crystal's structure and ground state.", "In our tests on oxides, the gap in r²SCAN with a U missed measured ones by 0.5 eV on average, and was about as often too wide as too narrow.", "r²SCAN+U can choose the wrong magnetic order, or give one to a crystal that really has none."], "caution": "Some of these results are doubtful; see the notes after them.", "structure": {"cell": {"a": 4.673, "c": 14.862}, "sites": [["Co", "6b", 0, 0, 0], ["C", "6a", 0, 0, 0.25], ["O", "18e", 0.275, 0, 0.25]], "relaxed_in": "r²SCAN+U (U = 2.3 eV on Co)", "starting_structure": "a measured one from the Crystallography Open Database", "slab": {"atoms": 120, "thickness_A": 16.2, "surface_cell": {"a": 4.67, "b": 14.86, "gamma": 90.0}}}, "values": {"surface_energy_J_per_m2": 0.91, "ionisation_energy_eV": 6.84, "electron_affinity_eV": 3.6, "gap_at_face_eV": 2.97, "empty_surface_states_below_conduction_bottom_eV": 0.26, "tensile_surface_stress_averaged_over_directions_N_per_m": 0.2, "outer_atoms_move_out_from_slab_middle_A": {"O": -0.03}, "moment_within_spheres_of_topmost_atoms_μB": {"Co": 2.52}, "their_moment_within_spheres_in_the_crystal_μB": {"Co": 2.64}}, "ground_state": {"method": "r²SCAN+U", "program": "dft", "energy_above_hull_meV_per_atom": 0, "magnetic_order": "antiferromagnetic"}, "notes_on_the_results": {"notes": ["Relaxing forms new C–O bonds of 1.31 Å in place of severed ones.", "It moves O atoms by up to 1.1 Å, so the values are of a face that has rearranged, and may no longer end as it was cut.", "A calculation of the band edges in HSE06 failed.", "In the slab's middle, the orbitals that have a U started from the crystal's own filling. Near its faces they went on from a thinner slab's, which had started from that too. The free atoms were slightly shaken. Some or all of the outer Co ions ended in another filling than the crystal's. The outer ions' other fillings weren't searched, and one may lie lower."]}, "run_times": {"this_property": ["The learned potential PET-OMat, first guess at the structure, which DFT may not use (10 atoms): 10 s on 4 vCPUs (AMD EPYC).", "The learned potential PET-OMat, screening and relaxations of candidate slabs, 3 runs (at most 96 atoms): from 73 s (1 face) to 4.9 min (13 faces) on 16 vCPUs, summing to 8.0 min.", "r²SCAN+U relaxation in a fixed cell, 9 runs (spin-polarised): from 15 s (10 atoms, 135 k-points, 5 steps) to 9.0 min (120 atoms, 8 k-points, cell with vacuum, 6 steps) on 16 vCPUs (AMD EPYC), summing to 27 min.", "r²SCAN+U single point, 3 runs (10 atoms, spin-polarised): from 14 s (135 k-points) to 24 s (180 k-points) on 4 vCPUs (AMD EPYC), summing to 56 s.", "r²SCAN+U single point, 9 runs (spin-polarised, cell with vacuum): from 18 s (40 atoms, 6 k-points) to 3.6 min (120 atoms, 10 k-points) on 16 vCPUs (AMD EPYC), summing to 12 min.", "r²SCAN+U single point with band energies, 3 runs (spin-polarised, cell with vacuum): from 2.2 min (60 atoms, 15 k-points, bands at 29 k-points) to 7.3 min (120 atoms, 10 k-points, bands at 22 k-points) on 16 vCPUs (AMD EPYC), summing to 14 min.", "r²SCAN+U single point with band energies, 2 runs (10 atoms, bands at 1 k-point, spin-polarised): 7 s (4×4×4 k-mesh) and 7 s (108 k-points) on 4 vCPUs (AMD EPYC).", "HSE06 single point (10 atoms, 4×4×4 k-mesh, spin-polarised): 9 s on 16 vCPUs (AMD EPYC).", "HSE06 single point (40 atoms, 6 k-points, spin-polarised, cell with vacuum): 29 min on 16 vCPUs (AMD EPYC).", "HSE06 single point, unfinished, 2 runs (spin-polarised, cell with vacuum): 5.0 h (70 atoms, 6 k-points) and 5.0 h (80 atoms, 3 k-points) on 16 vCPUs (AMD EPYC).", "Together these used 184 vCPU-hours.", "These runs were for 3 cuts of its faces together."]}}